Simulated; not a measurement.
{"formula": "IrSi3", "space_group": "P6_3mc", "property": "relaxed structure and ground state", "method": {"name": "r²SCAN", "program": "VASP 6.6.1", "in_general": "The crystal is relaxed with density functional theory in VASP, a plane-wave PAW code, using r²SCAN, a meta-GGA functional, with spin. DFT starts from a learned potential's guess (PET-MAD or PET-OMat) where that lies near the starting structure, and from the starting structure too where the guess goes far. A few collinear magnetic orders are tried wherever a moment survives, and the relaxation keeps the starting symmetry unless such an order lowers it. All this is at 0 K, for perfectly ordered crystals, without zero-point energy, spin–orbit coupling, a Hubbard U or long-range dispersion forces. VASP gives the energies, forces and stresses, and our own optimiser moves the atoms and the cell, with the stress corrected for the finite cutoff."}, "structure": {"cell": {"a": 4.725, "c": 6.385}, "sites": [["Ir", "2b", "1/3", "2/3", 0], ["Si", "6c", 0.1677, 0.8323, 0.3276]], "relaxed_in": "r²SCAN", "starting_structure": "a calculated one from the Materials Project", "before_relaxation": {"space_group": "P6_3mc", "cell": {"a": 4.778, "c": 6.423}, "sites": [["Ir", "2b", "1/3", "2/3", 0], ["Si", "6c", 0.1673, 0.8327, 0.3268]]}}, "values": {"volume_Å3_per_atom": 15.43, "density_g_per_cm3": 7.44, "formation_energy_eV_per_atom": 0.097, "cohesive_energy_eV_per_atom": 5.18, "band_gap_eV": 0.0, "magnetic_order": "none"}, "notes_on_the_results": {"notes": ["Relaxed IrSi₃: space group P6_3mc, 8 atoms in the primitive cell, 15.43 Å³ per atom, 7.44 g/cm³", "Neighbours: Ir has 9 Si (3 at 2.49 and 6 at 2.61 Å). Si has 4 Si (2 at 2.35 and 2 at 2.38 Å) and 3 Ir (1 at 2.49 and 2 at 2.61 Å).", "Formation energy: 0.097 eV per atom, from fcc Ir (space group Fm-3m) and Si (space group Fd-3m).", "Magnetism: no moments survive from a start with parallel spins.", "Band gap (r²SCAN): none, so it is a metal. The density of states at the Fermi level, averaged over about 0.1 eV, is 0.73 per eV per atom."]}, "run_times": {"this_calculation": ["The learned potential PET-MAD, first guess at the structure, which DFT may not use (8 atoms): 11 s on 4 vCPUs (Intel Xeon).", "VASP, r²SCAN single point, 2 runs (8 atoms): 30 s (48 k-points, spin-polarised, light settings) and 1.7 min (567 k-points) on 4 vCPUs.", "The learned potential PET-OMat, finite-difference Hessian to precondition DFT's relaxation (8 atoms): 9 s on 4 vCPUs (Intel Xeon).", "VASP, r²SCAN relaxation (8 atoms, 245 k-points, 3 steps): 2.3 min on 4 vCPUs (AMD EPYC).", "VASP, r²SCAN single point with band energies (8 atoms, 486 k-points, bands at 104 k-points): 3.4 min on 4 vCPUs (AMD EPYC).", "Together these used 33 vCPU-minutes."]}}